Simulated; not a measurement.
{"formula": "PbHgBr2", "space_group": "R-3m", "property": "refractive index and optical absorption", "method": {"name": "r²SCAN with spin–orbit coupling, by independent particles, with the shift that would give HSE06's gap without the coupling, and without excitons, local fields or phonons", "program": "dft", "known_error": "In our tests it missed 15 measured gaps of compounds of Tl, Pb or Bi by 0.4 eV on average, mostly too low, and eight refractive indices were 4% too high."}, "notes": ["Each transition is smeared by 0.1 eV, which limits how well an onset is placed.", "In our tests on five halides of Tl or Pb, HSE06's gap with the coupling was 0.4 to 1.0 eV narrower than the measured one.", "The remaining notes are on the crystal's structure and ground state.", "Without spin–orbit coupling, the gap in r²SCAN+rVV10 of a compound of Pb, Bi or Po can be far wider than the real one, as it is in PbTe and Bi₂Te₃.", "With spin–orbit coupling a gap in r²SCAN+rVV10 is usually too narrow, so it needn't be nearer the real one than the gap without."], "caution": "The crystal's structure or ground state is in some doubt; see the notes after the results.", "structure": {"cell": {"a": 4.321, "c": 27.202}, "sites": [["Pb", "3a", 0, 0, 0], ["Hg", "3b", 0, 0, 0.5], ["Br", "6c", 0, 0, 0.27]], "relaxed_in": "r²SCAN+rVV10", "starting_structure": "a calculated one from the Alexandria database"}, "values": {"refractive_index_at_long_wavelengths": 2.34, "electronic_permittivity": 5.5, "refractive_index_at_589_nm": 2.64, "refractive_index_at_589_nm_by_polarisation": {"across c": 2.63, "along c": 2.66}, "birefringence_at_long_wavelengths": 0.002, "birefringence_at_589_nm": 0.03, "abbe_number": null, "onset_of_direct_absorption_at_1_per_μm_eV": 2.28, "onset_above_band_gap_eV": 0.54, "onset_of_direct_absorption_at_10_per_μm_eV": 2.82, "direct_absorption_at_589_nm_per_μm": 0, "efficiency_of_an_ideal_solar_cell_0.5_μm_thick_by_direct_absorption_percent": 12.9}, "ground_state": {"method": "r²SCAN+rVV10", "program": "dft", "energy_above_hull_meV_per_atom": 132, "magnetic_order": "none"}, "notes_on_the_results": {"notes": ["Every transition is moved up by 0.30 eV, which without the coupling would make the least direct gap 2.63 eV, as in HSE06. The coupling narrows r²SCAN's least direct gap by 0.49 eV, to 1.84 eV, which the shift makes 2.14 eV. It narrows r²SCAN's band gap by 0.46 eV, and the same change turns the 2.20 eV in HSE06 into 1.74 eV.", "Some polarisation reaches 1 per μm at 2.22 eV, and at 2.31 eV all of them do, a spread of 0.08 eV. By axis, it is first reached at 2.31 eV across c and 2.22 eV along c.", "Up to 9 eV, the mean ε₂, smoothed by 0.1 eV, has peaks of 5.4 at 3.2 eV, 7.5 at 4.3 eV, 9.4 at 5.2 eV and 6.2 at 6.2 eV.", "The mean index rises by 0.3213 from 656 to 486 nm, for an Abbe number of 5.1, which doesn't count, since the crystal absorbs at or near those wavelengths.", "Sunlight (AM1.5G) offers 21.5 mA/cm² above the band gap of 1.74 eV, of which a film 500 nm thick on a mirror, with no reflection at its front, absorbs 9.9 by direct transitions. With only the radiative loss of a perfect absorber with that gap, a film's efficiency would be 12.9%. With so indirect a gap a real film also absorbs with a phonon's help, as silicon does, and could be far more efficient.", "Without the coupling, by the same functional and shift, absorption would reach 1 per μm at 2.68 eV, which is 0.48 eV above its band gap of 2.20 eV; the index at 589 nm would be 2.44; a film's efficiency would be 7.3%.", "The remaining notes are on the crystal's structure and ground state.", "The crystal's strongest bonds, judged by their lengths, formed layers before its relaxation, and now form a three-dimensional network."]}, "run_times": {"this_property": ["r²SCAN single point, 2 runs (4 atoms): 5 s (81 k-points) and 11 s (338 k-points) on 4 vCPUs (Intel Xeon).", "r²SCAN single point with band energies, 2 runs (4 atoms, 81 k-points): 6 s (bands at 8 k-points) and 11 s (bands at 60 k-points) on 4 vCPUs (Intel Xeon).", "HSE06 single point with band energies (4 atoms, 81 k-points, bands at 4 k-points): 20 s on 16 vCPUs (Intel Xeon).", "r²SCAN+SOC single point with band energies (4 atoms, 81 k-points, with a search for the band edges over many further k-points): 7 s on 16 vCPUs (Intel Xeon).", "r²SCAN+SOC single point with independent-particle optics (4 atoms, 121 k-points, 15,125-point k-mesh for the optics, 100 bands): 5.8 min on 16 vCPUs (Intel Xeon).", "r²SCAN single point with independent-particle optics (4 atoms, 121 k-points, 15,125-point k-mesh for the optics, 50 bands): 40 s on 16 vCPUs (Intel Xeon).", "r²SCAN single point with independent-particle optics (4 atoms, 121 k-points, 50 bands, k·p interpolation between the k-points): 39 s on 4 vCPUs (Intel Xeon).", "Together these used 1.9 vCPU-hours."]}}